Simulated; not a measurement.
{"formula": "Li2V2SeS3", "space_group": "P3m1", "property": "relaxed structure and formation energy", "method": {"name": "r²SCAN", "program": "dft", "known_error": "On compounds other than oxides and halides in our tests, it missed measured formation enthalpies by 0.06 eV per atom and volumes by 1.6% on average. Its competing phases and elements may have used any of our builds. Put on one zero, their energies agreed within 0.13 meV per atom in nine of ten, but about one magnetic run in fifty ended in another state."}, "notes": ["A learned potential took the relaxation's first steps, and DFT finished it. No distortion of lower symmetry was looked for, except any that an order of spins or orbitals brings, so the crystal may be unstable against one.", "The hull is built from a list of measured and predicted phases of these elements, in the same method. Most of those were relaxed by a learned potential and then loosely by DFT, which in a few left the potential's cell as it was.", "In our tests the cohesive energies of 22 transition metals missed by 0.4 eV per atom on average, and a compound carries its elements' errors in proportion.", "A label such as Li1 counts that element's sites, in the structure's order.", "The formation energy is relative to bcc Li, bcc V, trigonal Se and orthorhombic S₈.", "Our list of phases has no other structure of this formula, so none was compared.", "A non-collinear magnetic order, of which none was calculated, may be lower.", "Its gap is called direct or indirect in the zone of the magnetic cell, which is 4 times as large as the crystal's primitive cell and folds its bands.", "r²SCAN can choose the wrong magnetic order, or give one to a crystal that really has none."], "caution": "Some of these results are doubtful; see the notes after them.", "values": {"formation_energy_eV_per_atom": -1.271, "energy_above_hull_meV_per_atom": null, "cohesive_energy_eV_per_atom": 4.26, "band_gap_eV": 0.19, "gap_is_direct": false, "least_direct_gap_eV": 0.26, "density_g_per_cm3": 3.86, "volume_Å3_per_atom": 15.63, "magnetic_order": "antiferromagnetic", "kind_of_order_is_decided_in_this_method": true, "net_moment_μB_per_formula_unit": 0.0, "dimensions_of_bonding": 3, "is_polar": true, "nearest_neighbours_Å": {"V–S": 2.41, "V–Se": 2.52, "Li–S": 2.54}, "neighbours": {"Li1": "3 S at 2.54 Å and 3 Se at 2.68 Å [LiS₃Se₃ octahedron, angles 77 to 100°]", "Li2": "6 S (3 at 2.54 and 3 at 2.59 Å) [LiS₆ octahedron, angles 81 to 98°]", "V1": "6 S (3 at 2.42 and 3 at 2.43 Å), 2 Li at 3.11 and 3.17 Å and 6 V at 3.36 Å [VS₆ trigonal prism]", "V2": "3 S at 2.41 Å, 3 Se at 2.52 Å, 1 Li at 3.09 Å and 6 V at 3.36 Å [VS₃Se₃ trigonal prism]", "Se": "3 V at 2.52 Å and 3 Li at 2.68 Å", "S1, S2 and S3": "3 V at 2.41 to 2.43 Å and 3 Li at 2.54 to 2.59 Å"}, "shortest_distances_of_other_pairs_Å": {"Li–Li": 3.36}, "lowest_mixture_of_other_formulas": null, "energy_above_that_mixture_meV_per_atom": null}, "structure": {"cell": {"a": 3.356, "c": 12.825}, "sites": [["Li", "1a", 0, 0, 0], ["Li", "1a", 0, 0, 0.4897], ["V", "1a", 0, 0, 0.2425], ["V", "1a", 0, 0, 0.7302], ["Se", "1b", "1/3", "2/3", 0.8553], ["S", "1b", "1/3", "2/3", 0.618], ["S", "1c", "2/3", "1/3", 0.1283], ["S", "1c", "2/3", "1/3", 0.3561]], "relaxed_in": "r²SCAN", "before_relaxation": {"source": "a calculated one from the Open Quantum Materials Database", "space_group": "P3m1", "cell": {"a": 3.282, "c": 12.844}, "sites": [["Li", "1a", 0, 0, 0], ["Li", "1a", 0, 0, 0.4876], ["V", "1a", 0, 0, 0.2395], ["V", "1a", 0, 0, 0.7294], ["Se", "1b", "1/3", "2/3", 0.8539], ["S", "1b", "1/3", "2/3", 0.6177], ["S", "1c", "2/3", "1/3", 0.1265], ["S", "1c", "2/3", "1/3", 0.3525]]}}, "notes_on_the_results": {"notes": ["Through its 3 Se and 3 S, Li1 shares faces with 2 V, edges with 6 Li, and corners with 12 V. Through its 6 S, Li2 shares faces with 2 V, edges with 6 Li, and corners with 12 V. Through its 6 S, V1 shares faces with 2 Li, edges with 6 V, and corners with 12 Li. Through its 3 Se and 3 S, V2 shares faces with 2 Li, edges with 6 V, and corners with 12 Li.", "In its magnetic order, a distortion shifts atoms by up to 0.01 Å, which is averaged out in the structure that is given.", "Calculated moments can open a gap as narrow as this crystal's in one that is really a metal, as r²SCAN's do in TaSe₂, though a real gap may also be wider."]}, "run_times": {"relaxation_and_ground_state": ["The learned potential PET-OMat, first guess at the structure, which DFT may not use (8 atoms): 9 s on 4 vCPUs (AMD EPYC).", "r²SCAN single point, 16 runs: from 7 s (8 atoms, 363 k-points) to 32 s (8 atoms, 432 k-points, spin-polarised, light settings) on 4 vCPUs (Intel Xeon), summing to 4.4 min.", "r²SCAN single point, 8 runs (16 atoms): from 5 s (150 k-points, light settings) to 20 s (288 k-points, spin-polarised, light settings) on 16 vCPUs, summing to 87 s.", "r²SCAN relaxation, 2 runs (8 atoms, 225 k-points): 13 s (6 steps) and 18 s (7 steps) on 4 vCPUs (Intel Xeon).", "r²SCAN relaxation, 2 runs (spin-polarised): 19 s (8 atoms, 363 k-points, 6 steps) and 34 s (16 atoms, 80 k-points, 8 steps) on 16 vCPUs (Intel Xeon).", "r²SCAN single point, 3 runs (32 atoms, spin-polarised, light settings): from 85 s (72 k-points) to 11 min (108 k-points) on 16 vCPUs, summing to 14 min.", "r²SCAN single point, 5 runs: from 16 s (8 atoms, 576 k-points) to 3.0 min (32 atoms, 108 k-points, spin-polarised, light settings) on 4 vCPUs (Intel Xeon), summing to 8.0 min.", "r²SCAN relaxation, 4 runs: from 24 s (8 atoms, 225 k-points, 6 steps) to 12 min (32 atoms, 40 k-points, spin-polarised, 9 steps) on 4 vCPUs (Intel Xeon), summing to 21 min.", "r²SCAN single point with band energies, 2 runs (32 atoms, 80 k-points, spin-polarised): 3.5 min (bands at 58 k-points) and 5.9 min (bands at 110 k-points) on 16 vCPUs (Intel Xeon).", "Together these used 9.1 vCPU-hours."]}}